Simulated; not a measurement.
{"formula": "Zr5IrCu4", "space_group": "P4/mmm", "property": "plasma frequency and Fermi velocity", "method": {"name": "r²SCAN", "program": "The DFT code and BoltzTraP2 26.3.1", "known_error": "In our tests on 28 metals, its plasma frequencies missed the measured ones by 13% in the median and were mostly too high, most of all in the magnets Fe and FeSn, at 1.7 and 2.6 times the measured."}, "notes": ["BoltzTraP2 interpolated the bands from 1050 irreducible k-points. The sums over the Fermi surface are at 300 K, without spin–orbit coupling. The plasma frequency is Drude's, unscreened. All electrons are taken to have one mean free path λ, which isn't calculated. Correlations that make electrons heavier are left out.", "These are the figures of the magnetic order that is given, and can change much with that order.", "The remaining notes are on the crystal's structure and ground state.", "r²SCAN can give a metal moments that are too large, or that the real one lacks, and can choose the wrong order."], "caution": "The crystal's structure or ground state is in some doubt; see the notes after the results.", "values": {"plasma_frequency_eV": 3.25, "rms_fermi_velocity_1e5_m_per_s": 3.44, "resistivity_times_mean_free_path_1e-16_ohm_m2": 17.3, "lowest_plasma_frequency_eV": 1.17, "highest_plasma_frequency_eV": 3.89, "resistivity_times_mean_free_path_along_best_axis_1e-16_ohm_m2": 12.2, "resistivity_times_mean_free_path_along_worst_axis_1e-16_ohm_m2": 112}, "structure": {"cell": {"a": 3.293, "c": 16.089}, "sites": [["Zr", "1a", 0, 0, 0], ["Zr", "2g", 0, 0, 0.2004], ["Zr", "2g", 0, 0, 0.3996], ["Ir", "1d", 0.5, 0.5, 0.5], ["Cu", "2h", 0.5, 0.5, 0.0993], ["Cu", "2h", 0.5, 0.5, 0.3002]], "relaxed_in": "r²SCAN", "starting_structure": "a calculated one from the Alexandria database"}, "ground_state": {"method": "r²SCAN", "program": "dft", "energy_above_hull_meV_per_atom": 80, "magnetic_order": "antiferromagnetic", "kind_of_order_is_decided_in_this_method": false}, "notes_on_the_results": {"notes": ["The plasma frequency is 3.89 eV in the ab plane and 1.17 along c, with a root mean square of 3.25. On their own k-mesh, these sums have 0.60 states per eV and atom at the Fermi level.", "The resistivity times λ is 12.2 × 10⁻¹⁶ Ω m² in the ab plane and 112 along c, with a harmonic mean of 17.3.", "The remaining notes are on the crystal's structure and ground state.", "The magnetic order is undecided, since the lowest states are too close to rank with confidence."]}, "run_times": {"this_property": ["r²SCAN single point with band energies, 17 runs (20 atoms, 242 k-points, spin-polarised): from 36 s (bands at 36 k-points) to 4.1 min (bands at 263 k-points) on 16 vCPUs, summing to 31 min.", "BoltzTraP2, band interpolation and Boltzmann transport, 5 runs (20 atoms, 34 bands): from 4 s (36 irreducible k-points) to 15 s (1,050 irreducible k-points) on 4 vCPUs (Intel Xeon), summing to 37 s.", "Together these used 8.4 vCPU-hours."]}}